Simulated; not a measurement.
{"formula": "TlBiCl4", "space_group": "C2/c", "property": "electric field gradients and quadrupole couplings", "method": {"name": "r²SCAN+rVV10", "program": "dft", "known_error": "In our tests on 74 crystals, 83 quadrupole couplings of various elements lay typically 10% from the measured ones, and within 25% four times in five, though small ones can be far off."}, "notes": ["The gradients are for atoms at rest. Vzz is the tensor's principal value of largest size. A coupling is the size of eQVzz/h, for the isotope's tabulated quadrupole moment Q (Stone, IAEA, INDC(NDS)-0833, 2021, and for Bi arXiv:2503.19488). A site's number counts its element's sites in the structure's order. The gradients are calculated with harder PAW data than usual, which can change the gradients at elements other than Bi by about a tenth.", "Spin–orbit coupling is left out, which can move the gradients at and beside Tl and Bi. In our tests it moved some heavy elements' by next to nothing, and Bi's in Bi₂Se₃ by over half.", "The remaining notes are on the crystal's structure and ground state.", "Without spin–orbit coupling, the gap in r²SCAN+rVV10 of a compound of Pb, Bi or Po can be far wider than the real one, as it is in PbTe and Bi₂Te₃.", "With spin–orbit coupling a gap in r²SCAN+rVV10 is usually too narrow, so it needn't be nearer the real one than the gap without."], "caution": "The crystal's structure or ground state is in some doubt; see the notes after the results.", "structure": {"cell": {"a": 7.14, "b": 18.545, "c": 6.088, "beta": 104.69}, "sites": [["Tl", "4e", 0, 0.1849, 0.25], ["Bi", "4e", 0, 0.4268, 0.25], ["Cl", "8f", 0.2249, 0.451, 0.6758], ["Cl", "8f", 0.2413, 0.3276, 0.1872]], "relaxed_in": "r²SCAN+rVV10", "starting_structure": "a calculated one from the Open Quantum Materials Database"}, "values": {"sites": {"Tl": {"Vzz_1e21_V_per_m2": -7.15, "asymmetry": 0.63}, "Bi": {"Vzz_1e21_V_per_m2": 7.47, "asymmetry": 0.55, "Vzz_axis": "at 63° to its shortest bond (to Cl)", "isotope": "209Bi", "quadrupole_coupling_size_MHz": 76.3, "highest_NQR_line_MHz": 12.4}, "Cl1": {"Vzz_1e21_V_per_m2": -9.54, "asymmetry": 0.16, "isotope": "35Cl", "quadrupole_coupling_size_MHz": 18.8, "highest_NQR_line_MHz": 9.46}, "Cl2": {"Vzz_1e21_V_per_m2": 11.0, "asymmetry": 0.18, "isotope": "35Cl", "quadrupole_coupling_size_MHz": 21.7, "highest_NQR_line_MHz": 10.9}}}, "ground_state": {"method": "r²SCAN+rVV10", "program": "dft", "energy_above_hull_meV_per_atom": 64, "magnetic_order": "none"}, "notes_on_the_results": {"notes": ["By Löwdin's projections, Bi's p orbital along the axis of Vzz holds 0.59 electrons, and the two across it 0.61 each on average. These counts move charge from anions to cations, so they compare only between sites with like neighbours, and to about 0.03 electron. In our tests an imbalance of under 0.2 electron followed the gradient poorly.", "The remaining notes are on the crystal's structure and ground state.", "The crystal's relaxation moved far from the starting structure."]}, "run_times": {"this_property": ["r²SCAN+rVV10 single point with electric field gradients (12 atoms, 108 k-points, 800 eV cutoff): 43 s on 16 vCPUs (Intel Xeon).", "r²SCAN+rVV10 single point (12 atoms, 108 k-points): 11 s on 16 vCPUs (AMD EPYC).", "Together these used 14 vCPU-minutes."]}}